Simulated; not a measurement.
{"formula": "Y2Mo4O15", "space_group": "P2_1/c", "property": "relaxed structure and ground state", "method": {"name": "rVV10", "program": "VASP 6.6.1", "in_general": "The crystal is relaxed with density functional theory in VASP, a plane-wave PAW code, using rVV10, a nonlocal van der Waals functional, with spin. DFT starts from a learned potential's guess (PET-MAD or PET-OMat) where that lies near the starting structure, and from the starting structure too where the guess goes far. A few collinear magnetic orders are tried wherever a moment survives, and the relaxation keeps the starting symmetry unless such an order lowers it. All this is at 0 K, for perfectly ordered crystals, without zero-point energy, spin–orbit coupling or a Hubbard U. VASP gives the energies, forces and stresses, and our own optimiser moves the atoms and the cell, with the stress corrected for the finite cutoff."}, "values": {"volume_Å3_per_atom": 16.16, "density_g_per_cm3": 3.92, "formation_energy_eV_per_atom": -2.598, "band_gap_eV": 3.22, "least_direct_gap_eV": 3.26, "magnetic_order": "none"}, "structure": {"cell": {"a": 6.859, "b": 9.679, "c": 10.616, "beta": 105.7}, "sites": [["Y", "4e", 0.2854, 0.0219, 0.7222], ["Mo", "4e", 0.1216, 0.0971, 0.1563], ["Mo", "4e", 0.4194, 0.7435, 0.9891], ["O", "2a", 0, 0, 0], ["O", "4e", 0.0586, 0.0303, 0.2958], ["O", "4e", 0.1086, 0.221, 0.6437], ["O", "4e", 0.254, 0.6342, 0.3827], ["O", "4e", 0.2768, 0.6545, 0.0813], ["O", "4e", 0.381, 0.0588, 0.1816], ["O", "4e", 0.3775, 0.1682, 0.8988], ["O", "4e", 0.4795, 0.1248, 0.6039]], "relaxed_in": "rVV10", "starting_structure": "a measured one from the Crystallography Open Database", "before_relaxation": {"space_group": "P2_1/c", "cell": {"a": 6.819, "b": 9.591, "c": 10.53, "beta": 105.59}, "sites": [["Y", "4e", 0.2874, 0.023, 0.7232], ["Mo", "4e", 0.1211, 0.0951, 0.1561], ["Mo", "4e", 0.4183, 0.7432, 0.9887], ["O", "2a", 0, 0, 0], ["O", "4e", 0.0547, 0.028, 0.2933], ["O", "4e", 0.1112, 0.2242, 0.6464], ["O", "4e", 0.2545, 0.6345, 0.3824], ["O", "4e", 0.2776, 0.6528, 0.0796], ["O", "4e", 0.3781, 0.0569, 0.1832], ["O", "4e", 0.3824, 0.1682, 0.8995], ["O", "4e", 0.4782, 0.127, 0.6028]]}}, "measured": ["Measured at an unlisted temperature: a = 6.819 Å, b = 9.591 Å, c = 10.530 Å and β = 105.59° (Laufer et al., New Journal of Chemistry, 2013; COD 7054112). The relaxed volume is 2.3% larger. In the measured cell, the relaxed fractional coordinates put every atom within 0.05 Å of its measured place."], "notes_on_the_results": {"notes": ["Relaxed Y₂Mo₄O₁₅: space group P2_1/c, 42 atoms in the primitive cell, 16.16 Å³ per atom, 3.92 g/cm³", "Neighbours: Y has 7 O at 2.26 to 2.37 Å. Mo1 has 5 O (3 at 1.77, 1 at 1.89 and 1 at 2.52 Å) [MoO₄ tetrahedron, angles 102 to 115°]. Mo2 has 4 O (2 at 1.78, 1 at 1.79 and 1 at 1.81 Å) [MoO₄ tetrahedron]. O1 has 2 Mo at 1.89 Å (180° apart). O2, O3, O5, O6, O7 and O8 have 1 Mo at 1.77 to 1.79 Å and 1 Y at 2.26 to 2.37 Å. O4 has 2 Mo at 1.81 and 2.52 Å and 1 Y at 2.33 Å. The shortest Y–Mo distance is 3.57 Å and Mo–Mo 3.79 Å.", "Formation energy: −2.598 eV per atom, from hcp Y (space group P6_3/mmc), bcc Mo (space group Im-3m) and O₂ molecules.", "Magnetism: no moments survive from a start with parallel spins.", "Band gap (rVV10): 3.22 eV, indirect, from the zone-boundary point k = (0.5, 0, 0) to Γ. The least direct gap is 3.26 eV, at the zone-boundary point k = (0.5, 0, 0). Here k is in the reciprocal axes of the conventional cell."]}, "run_times": {"this_calculation": ["The learned potential PET-MAD, first guess at the structure, which DFT may not use (42 atoms): 17 s on 4 vCPUs (AMD EPYC).", "VASP, rVV10 single point, 2 runs (42 atoms): 10 min (36 k-points) and 10 min (12 k-points, spin-polarised, light settings) on 32 vCPUs.", "The learned potential PET-OMat, finite-difference Hessian to precondition DFT's relaxation (42 atoms): 19 s on 4 vCPUs (Intel Xeon).", "VASP, rVV10 relaxation (42 atoms, 12 k-points, 6 steps): 27 min on 32 vCPUs (AMD EPYC).", "VASP, rVV10 single point with band energies (42 atoms, 20 k-points, bands at 71 k-points): 24 min on 32 vCPUs (Intel Xeon).", "Together these used 38 vCPU-hours."]}}